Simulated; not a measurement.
{"material": "amorphous Hf₈₀Y₁₁Ti₉ oxide", "nominal_atomic_percent": {"Hf": 27.16, "O": 66.04, "Ti": 3.06, "Y": 3.74}, "how_its_cells_were_made": "The learned potential PET-MAD-S 1.6 cooled 6 melts of about 101 atoms (starting temperature 4300 to 4500 K) at 94 to 99 K/ps, with its pressure corrected to DFT's, to 45% of their starting temperature, and then to 300 K in a few ps. VASP, in r²SCAN+rVV10 without spin, then relaxed each glass's atoms and volume at 0 K. Springs kept the hot anions from pairing. So fast a quench leaves more disorder than a real glass has, and the composition may really crystallise or unmix.", "cell": "Number 1 of 6. One cell's values scatter about the glass's.", "atoms_in_the_cell": {"Hf": 27, "O": 66, "Ti": 3, "Y": 4}, "structure": {"method": "A learned potential's quench, last relaxed in r²SCAN+rVV10 by our DFT code.", "cubic_cell_side_angstrom": 10.737, "positions_angstrom": {"Hf": [[2.34, 3.36, 9.61], [6.44, 3.81, 4.65], [4.36, 4.04, 7.31], [2.26, 6.3, 6.88], [10.31, 0.2, 2.81], [8.18, 3.49, 1.64], [10.21, 1.43, 8.77], [10.01, 3.94, 4.44], [9.7, 4.47, 7.69], [3.13, 4.36, 4.2], [9.75, 6.28, 2.28], [6.4, 6.34, 7.23], [8.01, 9.43, 7.92], [1.53, 2.44, 6.38], [3.04, 10.46, 3.8], [7.82, 0.05, 0.33], [7.84, 7.05, 10.31], [10.62, 8.75, 10.37], [5.25, 4.97, 1.51], [7.68, 8.75, 4.49], [2.04, 0.32, 0.32], [4.96, 0.67, 9.38], [1.45, 7.74, 3.76], [2.46, 6.07, 0.79], [8.7, 1.04, 5.54], [6.91, 3.71, 9.06], [4.75, 1.66, 2.02]], "O": [[5.57, 2.41, 8.29], [3.13, 8.55, 3.07], [1.03, 9.84, 3.85], [4.47, 6.06, 6.54], [2.7, 6.42, 4.76], [9.53, 1.93, 3.78], [2.59, 0.98, 5.44], [3.36, 0.16, 1.86], [6.22, 3.1, 2.54], [8.12, 5.48, 8.66], [0.25, 6.05, 7.33], [1.25, 4.29, 0.37], [1.05, 1.56, 2.0], [0.09, 5.9, 4.24], [4.89, 0.74, 3.75], [6.15, 8.63, 3.21], [8.15, 4.44, 3.6], [3.88, 9.44, 5.34], [6.3, 6.48, 0.78], [0.59, 3.39, 8.27], [9.09, 0.36, 7.38], [0.57, 9.93, 1.16], [8.84, 8.15, 6.37], [3.36, 2.98, 2.62], [9.23, 8.16, 9.03], [3.03, 2.52, 7.84], [4.57, 3.14, 5.39], [2.93, 7.99, 7.75], [3.86, 7.24, 10.44], [1.38, 7.35, 10.17], [6.62, 3.79, 0.24], [2.46, 4.34, 6.16], [9.38, 7.65, 0.81], [1.24, 3.24, 4.32], [9.1, 5.22, 5.93], [8.71, 1.91, 0.68], [9.1, 7.51, 3.76], [4.11, 10.7, 7.76], [3.58, 1.84, 10.54], [9.5, 10.55, 9.85], [1.03, 1.73, 10.06], [7.07, 10.14, 6.03], [5.92, 0.73, 0.64], [7.01, 1.98, 5.24], [5.09, 5.1, 3.74], [4.05, 6.54, 2.04], [5.51, 5.09, 8.7], [8.73, 2.88, 8.64], [8.65, 5.3, 0.83], [6.63, 4.37, 6.57], [1.48, 9.79, 9.39], [0.85, 7.08, 1.96], [6.61, 7.26, 5.46], [0.94, 7.94, 5.82], [6.73, 7.85, 8.48], [9.21, 10.21, 4.49], [2.09, 5.03, 2.6], [10.27, 4.08, 2.34], [2.79, 5.07, 8.51], [8.68, 10.22, 2.0], [7.08, 8.85, 0.19], [6.84, 10.73, 9.02], [0.81, 0.84, 7.37], [10.02, 2.81, 6.19], [3.78, 4.52, 0.28], [3.84, 9.83, 10.35]], "Ti": [[2.88, 8.37, 9.52], [1.29, 3.4, 2.05], [10.03, 6.92, 5.79]], "Y": [[5.17, 0.74, 5.94], [5.15, 8.43, 1.18], [4.68, 7.4, 4.39], [2.21, 9.94, 6.89]]}}, "density": {"method": "The volume that VASP's r²SCAN+rVV10 gave after the learned potential's quench.", "known_error": "It was 4% from the measured density (root mean square) in 45 oxide glasses and dense films.", "g_per_cm3": 8.55}, "thermal_conductivity": {"method": "Calculated by the harmonic theory of Allen and Feldman, in r²SCAN+rVV10 without spin, by our plane-wave PAW DFT code. That relaxed the cell's atoms again at its volume, to 0.003 eV/Å, and found its force constants by perturbation theory, at 500 eV and Γ. They were interpolated to 4×4×4 wavevectors, with the long-ranged forces of the Born charges. A mode's diffusivity sums its couplings to the others by the heat flux, and we gave that sum's delta function a Gaussian's standard deviation of 1.1 meV, which is four spacings of the lower half of the modes. The modes have Bose–Einstein statistics, and the structure is frozen at every temperature. Anharmonicity, the long free paths of sound waves, any electrons' heat and a film's interfaces are left out.", "known_error": "It usually reads low, and it failed its check on films. For about 55 bulk oxide glasses at room temperature, it gave a median 0.8 of the measured value, and 0.65 to 1.1 for eight in ten. About a quarter of those were measured as diffusivities, which we multiplied by our own heat capacities. For 19 oxide and nitride films the median was 0.8 too, but that range was 0.5 to 1.6, and it predicted the changes between one laboratory's films no better than assuming none. In–Zn and In–Ga–Zn oxides read 0.45 to 0.75, and no oxide of Hf or Zr could be checked. Other temperatures are nearly unchecked, and the cold values can be much lower still, as Si₃N₄'s was at 100 K.", "at_300_k_w_per_m_k": 0.838, "along_x_y_and_z_at_300_k_w_per_m_k": [0.848, 0.824, 0.843], "by_temperature_w_per_m_k": {"100 K": 0.402, "150 K": 0.562, "200 K": 0.685, "250 K": 0.774, "300 K": 0.838, "400 K": 0.918, "500 K": 0.963, "600 K": 0.989}}, "dielectric_response": {"method": "Perturbation theory in r²SCAN+rVV10 by our DFT code, on a shifted 2×2×2 mesh, with the ions' part from the harmonic modes at Γ. One soft mode can dominate that part in a cell.", "known_error": "These weren't themselves checked against measurements. In 356 oxide cells both constants were a median 2% above those of a method in VASP, whose static constant erred by about 25% against measured oxides. That one was 1.6 to 1.8 times too high for five of nine films with much La or Zr, and only 0.4 to 0.6 of the four highest measured constants, those of Nb₂O₅, SrTa₂O₆, LaLuO₃ and a bismuth borate.", "electronic_dielectric_constant": 4.4, "static_dielectric_constant": 21.9, "mean_born_charges_e": {"Hf": 4.98, "O": -2.48, "Ti": 4.54, "Y": 3.96}}, "run_times": ["r²SCAN+rVV10 relaxation, perturbation theory with a field and Allen–Feldman sums in our DFT code (100 atoms): 853 s on 16 vCPUs (AMD EPYC)."]}